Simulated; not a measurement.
{"formula": "Sr8Ga2O", "space_group": "C2/m", "property": "plasma frequency and Fermi velocity", "method": {"name": "r²SCAN+rVV10", "program": "The DFT code and BoltzTraP2 26.3.1", "known_error": "In our tests on 28 metals, its plasma frequencies missed the measured ones by 13% in the median and were mostly too high, most of all in the magnets Fe and FeSn, at 1.7 and 2.6 times the measured."}, "notes": ["BoltzTraP2 interpolated the bands from 352 irreducible k-points. The sums over the Fermi surface are at 300 K, without spin–orbit coupling. The plasma frequency is Drude's, unscreened. All electrons are taken to have one mean free path λ, which isn't calculated. Correlations that make electrons heavier are left out.", "These are the figures of the magnetic order that is given, and can change much with that order.", "The remaining notes are on the crystal's structure and ground state.", "r²SCAN+rVV10 can give a metal moments that are too large, or that the real one lacks, and can choose the wrong order."], "caution": "The crystal's structure or ground state is in some doubt; see the notes after the results.", "values": {"plasma_frequency_eV": 1.31, "rms_fermi_velocity_1e5_m_per_s": 2.35, "resistivity_times_mean_free_path_1e-16_ohm_m2": 76.5, "lowest_plasma_frequency_eV": 0.6, "highest_plasma_frequency_eV": 1.66, "resistivity_times_mean_free_path_along_best_axis_1e-16_ohm_m2": 53.7, "resistivity_times_mean_free_path_along_worst_axis_1e-16_ohm_m2": 242, "spin_polarisation_of_current_percent": -59}, "structure": {"cell": {"a": 30.384, "b": 4.316, "c": 6.597, "beta": 97.62}, "sites": [["Sr", "4i", 0.0664, 0, 0.2638], ["Sr", "4i", 0.1613, 0, 0.8154], ["Sr", "4i", 0.3, 0, 0.6656], ["Sr", "4i", 0.4637, 0, 0.2022], ["Ga", "4i", 0.2579, 0, 0.112], ["O", "2a", 0, 0, 0]], "relaxed_in": "r²SCAN+rVV10", "starting_structure": "a calculated one from the Alexandria database"}, "ground_state": {"method": "r²SCAN+rVV10", "program": "dft", "energy_above_hull_meV_per_atom": 95, "magnetic_order": "ferrimagnetic", "kind_of_order_is_decided_in_this_method": false}, "notes_on_the_results": {"notes": ["The plasma frequency is 1.66 eV along c, 1.43 along b and 0.60 normal to the bc plane, with a root mean square of 1.31.", "The resistivity times λ is 53.7 × 10⁻¹⁶ Ω m² along c, 60.7 along b and 242 normal to the bc plane, with a harmonic mean of 76.5.", "The mean plasma frequency is 0.59 eV for the majority spin and 1.17 eV for the minority spin, which add in squares. In these sums the two spins have 0.22 and 0.24 states per eV and atom, with root-mean-square velocities of 1.53 and 2.90 × 10⁵ m/s. With one relaxation time, the current's spin polarisation is 59%, in favour of the minority spin.", "The remaining notes are on the crystal's structure and ground state.", "The magnetic order is undecided, since the lowest states are too close to rank with confidence.", "In its magnetic order, a distortion shifts atoms by up to 0.03 Å, which is averaged out in the structure that is given."]}, "run_times": {"this_property": ["r²SCAN+rVV10 single point with band energies, 5 runs (11 atoms, 288 k-points, spin-polarised): from 2.4 min (bands at 59 k-points) to 3.5 min (bands at 352 k-points) on 16 vCPUs (AMD EPYC), summing to 15 min.", "BoltzTraP2, band interpolation and Boltzmann transport, 3 runs (11 atoms): from 3 s (15 bands, 352 irreducible k-points) to 4 s (15 bands, 152 irreducible k-points) on 4 vCPUs (Intel Xeon), summing to 11 s.", "Together these used 4.0 vCPU-hours."]}}